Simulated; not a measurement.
{"formula": "Y16Se16F15", "space_group": "Pm", "property": "electric field gradients and quadrupole couplings", "method": {"name": "r²SCAN", "program": "dft", "known_error": "In our tests on 74 crystals, none a known magnet or with a U, 83 quadrupole couplings lay typically 10% from the measured ones, but small ones can be far off, and in four salts with nearly degenerate d orbitals Fe's Mössbauer splittings were mostly 1.6 to 3 times too large."}, "notes": ["The gradients are for atoms at rest. Vzz is the tensor's principal value of largest size. A site's number counts its element's sites in the structure's order.", "The gradients are those of the magnetic state, whose order, uneven filling of the orbitals or slight distortion can give a site a gradient or an asymmetry that the structure's symmetry forbids. Where it makes a site's atoms differ, the largest is given.", "The remaining notes are on the crystal's structure and ground state.", "r²SCAN can choose the wrong magnetic order, or give one to a crystal that really has none."], "caution": "Some of these results are doubtful; see the notes after them.", "values": {"sites": {"Y1": {"Vzz_1e21_V_per_m2": -4.03, "asymmetry": 0.03}, "Y2": {"Vzz_1e21_V_per_m2": -2.59, "asymmetry": 0.49}, "Y3": {"Vzz_1e21_V_per_m2": -2.38, "asymmetry": 0.29}, "Y4": {"Vzz_1e21_V_per_m2": 4.06, "asymmetry": 0.73}, "Y5": {"Vzz_1e21_V_per_m2": -0.6, "asymmetry": 0.65}, "Y6": {"Vzz_1e21_V_per_m2": -2.59, "asymmetry": 0.44}, "Y7": {"Vzz_1e21_V_per_m2": -2.57, "asymmetry": 0.36}, "Y8": {"Vzz_1e21_V_per_m2": -2.44, "asymmetry": 0.32}, "Y9": {"Vzz_1e21_V_per_m2": -2.56, "asymmetry": 0.42}, "Y10": {"Vzz_1e21_V_per_m2": -3.47, "asymmetry": 0.72}, "Y11": {"Vzz_1e21_V_per_m2": -2.49, "asymmetry": 0.44}, "Y12": {"Vzz_1e21_V_per_m2": -2.58, "asymmetry": 0.4}, "Y13": {"Vzz_1e21_V_per_m2": -2.47, "asymmetry": 0.28}, "Y14": {"Vzz_1e21_V_per_m2": 0.8, "asymmetry": 0.67}, "Y15": {"Vzz_1e21_V_per_m2": -3.2, "asymmetry": 0.7}, "Y16": {"Vzz_1e21_V_per_m2": -2.36, "asymmetry": 0.28}, "Se1": {"Vzz_1e21_V_per_m2": -2.36, "asymmetry": 0.39}, "Se2": {"Vzz_1e21_V_per_m2": 2.01, "asymmetry": 0.64}, "Se3": {"Vzz_1e21_V_per_m2": 1.6, "asymmetry": 0.91}, "Se4": {"Vzz_1e21_V_per_m2": 2.77, "asymmetry": 0.5}, "Se5": {"Vzz_1e21_V_per_m2": 2.19, "asymmetry": 0.07}, "Se6": {"Vzz_1e21_V_per_m2": 1.52, "asymmetry": 0.35}, "Se7": {"Vzz_1e21_V_per_m2": 1.78, "asymmetry": 0.91}, "Se8": {"Vzz_1e21_V_per_m2": 1.48, "asymmetry": 0.83}, "Se9": {"Vzz_1e21_V_per_m2": 1.36, "asymmetry": 0.87}, "Se10": {"Vzz_1e21_V_per_m2": 1.76, "asymmetry": 0.89}, "Se11": {"Vzz_1e21_V_per_m2": 1.59, "asymmetry": 0.23}, "Se12": {"Vzz_1e21_V_per_m2": 2.68, "asymmetry": 0.59}, "Se13": {"Vzz_1e21_V_per_m2": 2.83, "asymmetry": 0.4}, "Se14": {"Vzz_1e21_V_per_m2": 1.67, "asymmetry": 0.88}, "Se15": {"Vzz_1e21_V_per_m2": 2.04, "asymmetry": 0.64}, "Se16": {"Vzz_1e21_V_per_m2": -1.46, "asymmetry": 0.74}, "F1": {"Vzz_1e21_V_per_m2": -2.1, "asymmetry": 0.09, "Vzz_axis": "at 90° to its shortest bond (to Y)"}, "F2": {"Vzz_1e21_V_per_m2": -2.37, "asymmetry": 0.9, "Vzz_axis": "at 88° to its shortest bond (to Y)"}, "F3": {"Vzz_1e21_V_per_m2": -1.78, "asymmetry": 0.43, "Vzz_axis": "at 90° to its shortest bond (to Y)"}, "F4": {"Vzz_1e21_V_per_m2": -2.1, "asymmetry": 0.03, "Vzz_axis": "at 90° to its shortest bond (to Y)"}, "F5": {"Vzz_1e21_V_per_m2": -2.13, "asymmetry": 0.06, "Vzz_axis": "at 90° to its shortest bond (to Y)"}, "F6": {"Vzz_1e21_V_per_m2": -2.16, "asymmetry": 0.11, "Vzz_axis": "at 89° to its shortest bond (to Y)"}, "F7": {"Vzz_1e21_V_per_m2": -2.0, "asymmetry": 0.25, "Vzz_axis": "at 89° to its shortest bond (to Y)"}, "F8": {"Vzz_1e21_V_per_m2": -2.09, "asymmetry": 0.11, "Vzz_axis": "at 90° to its shortest bond (to Y)"}, "F9": {"Vzz_1e21_V_per_m2": -2.09, "asymmetry": 0.04, "Vzz_axis": "at 90° to its shortest bond (to Y)"}, "F10": {"Vzz_1e21_V_per_m2": -2.1, "asymmetry": 0.06, "Vzz_axis": "at 90° to its shortest bond (to Y)"}, "F11": {"Vzz_1e21_V_per_m2": -1.93, "asymmetry": 0.34, "Vzz_axis": "at 89° to its shortest bond (to Y)"}, "F12": {"Vzz_1e21_V_per_m2": -2.13, "asymmetry": 0.1, "Vzz_axis": "at 89° to its shortest bond (to Y)"}, "F13": {"Vzz_1e21_V_per_m2": -2.12, "asymmetry": 0.11, "Vzz_axis": "at 90° to its shortest bond (to Y)"}, "F14": {"Vzz_1e21_V_per_m2": -2.13, "asymmetry": 0.02, "Vzz_axis": "at 90° to its shortest bond (to Y)"}, "F15": {"Vzz_1e21_V_per_m2": -2.35, "asymmetry": 0.3, "Vzz_axis": "at 90° to its shortest bond (to Y)"}}}, "structure": {"cell": {"a": 9.958, "b": 4.097, "c": 25.474, "beta": 97.56}, "sites": [["Y", "1a", 0, 0, 0], ["Y", "1a", 0.0771, 0, 0.2551], ["Y", "1a", 0.1624, 0, 0.5051], ["Y", "1a", 0.2418, 0, 0.7586], ["Y", "1a", 0.4927, 0, 0.0014], ["Y", "1a", 0.579, 0, 0.2467], ["Y", "1a", 0.66, 0, 0.4973], ["Y", "1a", 0.7454, 0, 0.7457], ["Y", "1b", 0.0461, 0.5, 0.6222], ["Y", "1b", 0.1196, 0.5, 0.8788], ["Y", "1b", 0.3771, 0.5, 0.1314], ["Y", "1b", 0.4632, 0.5, 0.38], ["Y", "1b", 0.5436, 0.5, 0.6304], ["Y", "1b", 0.6315, 0.5, 0.8763], ["Y", "1b", 0.8809, 0.5, 0.1189], ["Y", "1b", 0.9605, 0.5, 0.3722], ["Se", "1a", 0.2639, 0, 0.0565], ["Se", "1a", 0.3516, 0, 0.3041], ["Se", "1a", 0.434, 0, 0.5548], ["Se", "1a", 0.5213, 0, 0.8051], ["Se", "1a", 0.7293, 0, 0.9489], ["Se", "1a", 0.8154, 0, 0.1948], ["Se", "1a", 0.8985, 0, 0.4472], ["Se", "1a", 0.9828, 0, 0.6969], ["Se", "1b", 0.1395, 0.5, 0.1801], ["Se", "1b", 0.2244, 0.5, 0.4297], ["Se", "1b", 0.3078, 0.5, 0.6819], ["Se", "1b", 0.3921, 0.5, 0.9291], ["Se", "1b", 0.6024, 0.5, 0.0727], ["Se", "1b", 0.6889, 0.5, 0.3221], ["Se", "1b", 0.7713, 0.5, 0.5729], ["Se", "1b", 0.8591, 0.5, 0.8206], ["F", "1a", 0.0785, 0, 0.5863], ["F", "1a", 0.0801, 0, 0.9224], ["F", "1a", 0.1618, 0, 0.8386], ["F", "1a", 0.4362, 0, 0.1663], ["F", "1a", 0.5207, 0, 0.4157], ["F", "1a", 0.6028, 0, 0.6659], ["F", "1a", 0.9121, 0, 0.0835], ["F", "1a", 0.9933, 0, 0.3362], ["F", "1b", 0.0442, 0.5, 0.2907], ["F", "1b", 0.1294, 0.5, 0.5408], ["F", "1b", 0.212, 0.5, 0.7929], ["F", "1b", 0.5205, 0.5, 0.2111], ["F", "1b", 0.6025, 0.5, 0.4613], ["F", "1b", 0.6858, 0.5, 0.711], ["F", "1b", 0.9618, 0.5, 0.0371]], "relaxed_in": "r²SCAN", "starting_structure": "a calculated one from the Alexandria database"}, "ground_state": {"method": "r²SCAN", "program": "dft", "energy_above_hull_meV_per_atom": 29, "magnetic_order": "ferromagnetic", "kind_of_order_is_decided_in_this_method": false}, "notes_on_the_results": {"notes": ["By Löwdin's projections, F15's p orbital along the axis of Vzz holds 1.90 electrons, and the two across it 1.86 each on average; F2's p orbital along the axis of Vzz holds 1.90 electrons, and the two across it 1.85 each on average; F6's p orbital along the axis of Vzz holds 1.90 electrons, and the two across it 1.86 each on average. These counts move charge from anions to cations, so they compare only between sites with like neighbours, and to about 0.03 electron. In our tests an imbalance of under 0.2 electron followed the gradient poorly.", "Where the asymmetry is near 1, Vzz's sign and axis say little.", "The remaining notes are on the crystal's structure and ground state.", "The magnetic order is undecided, since no order with opposed spins was tried.", "In r²SCAN, a gap as narrow as this crystal's is often half the real one, or less."]}, "run_times": {"this_property": ["r²SCAN single point with electric field gradients (47 atoms, 42 k-points, spin-polarised): 3.0 min on 16 vCPUs (AMD EPYC).", "r²SCAN single point (47 atoms, 42 k-points, spin-polarised): 5.2 min on 16 vCPUs (AMD EPYC).", "Together these used 2.2 vCPU-hours."]}}